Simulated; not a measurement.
{"formula": "RuBr3Cl", "space_group": "Cmcm", "property": "refractive index and optical absorption", "method": {"name": "r²SCAN+rVV10 by independent particles, moved to HSE06's gap, without excitons, local fields, phonons or spin–orbit coupling", "program": "dft", "known_error": "We have no test on magnets, and in our tests on 54 other crystals with direct gaps over 1.2 eV, it missed the refractive index measured below the gap by 3% on average."}, "notes": ["The onsets share the error of HSE06's gap. In our one test on a magnet of a 4d or 5d metal HSE06's gap was about 2 eV wider than the measured one, and in 44 magnetic insulators of 3d metals it missed by 0.7 eV on average.", "The remaining notes are on the crystal's structure and ground state.", "Without a U, the gap in r²SCAN+rVV10 of a compound with moments on an open d shell can be several times too narrow.", "r²SCAN+rVV10 can choose the wrong magnetic order, or give one to a crystal that really has none."], "caution": "Some of these results are doubtful; see the notes after them.", "structure": {"cell": {"a": 8.76, "b": 8.086, "c": 7.417}, "sites": [["Ru", "4c", 0, 0.0015, 0.25], ["Br", "4c", 0, 0.2981, 0.25], ["Br", "8e", 0.1948, 0, 0], ["Cl", "4c", 0, 0.7205, 0.25]], "relaxed_in": "r²SCAN+rVV10", "starting_structure": "a calculated one from the Alexandria database"}, "values": {"refractive_index_at_long_wavelengths": 2.69, "electronic_permittivity": 7.23, "refractive_index_at_589_nm": 3.5, "refractive_index_at_589_nm_by_polarisation": {"along a": 2.96, "along b": 3.83, "along c": 3.65}, "birefringence_at_long_wavelengths": 0.438, "birefringence_at_589_nm": 0.874, "abbe_number": null, "onset_of_direct_absorption_at_1_per_μm_eV": 1.86, "onset_above_band_gap_eV": 0.21, "onset_of_direct_absorption_at_10_per_μm_eV": 1.94, "direct_absorption_at_589_nm_per_μm": 14, "efficiency_of_an_ideal_solar_cell_0.5_μm_thick_by_direct_absorption_percent": 22.2}, "ground_state": {"method": "r²SCAN+rVV10", "program": "dft", "energy_above_hull_meV_per_atom": 0, "magnetic_order": "antiferromagnetic"}, "notes_on_the_results": {"notes": ["Every transition is moved up by 0.97 eV, which makes the least direct gap 1.85 eV, as in HSE06. The band gap in HSE06 is 1.65 eV, and without phonons nothing is absorbed between the two.", "The transition across r²SCAN+rVV10's least direct gap is weak: its Kane energy 2|p|²/m is 0.06 eV, as a mean over polarisations (0.19 along a, 0.00 along b and 0.00 along c). The first transition at that point whose mean Kane energy is 1 eV or more lies 2.35 eV higher. But absorption is strong just above that gap, so the transition across the least direct gap doesn't describe the edge.", "The polarisations' onsets lie close together: their spread, from where one reaches 1 per μm to where all do, is 0.04 eV.", "Up to 9 eV, the mean ε₂, smoothed by 0.1 eV, has peaks of 9.7 at 2.4 eV, 6.4 at 4.0 eV and 5.5 at 5.4 eV.", "Light of 589 nm lies above the direct gap, so the index there is the real part of a complex one, which we haven't tested and which can change fast with the wavelength. The mean index doesn't rise from 656 nm to 486, where it is 3.70 and 2.62, so it has no Abbe number.", "Sunlight (AM1.5G) offers 24.2 mA/cm² above the band gap of 1.65 eV, of which a film 500 nm thick on a mirror, with no reflection at its front, absorbs 18.0 by direct transitions. With only the radiative loss of a perfect absorber with that gap, a film's efficiency would be 22.2%. That is as uncertain as the absorption near the edge.", "The shift exceeds the gap that it corrects, so the strength of the absorption near the edge is uncertain. Where that absorption is strong, the index is uncertain too, even at long wavelengths. In a magnet one shift for all transitions is crude, and those within an ion's own shell, which colour many such crystals, are missing. Its magnetic order, with its orbitals, has less symmetry than the given structure, and so adds to any difference between polarisations. Domains, or warmth, would average that part out. Local fields would lower the index and the absorption most for light polarised perpendicular to its chains.", "The order of its spins splits polarisations that the given structure makes alike, so the spread of the onsets is unsure, and the birefringence may owe something to that order.", "The remaining notes are on the crystal's structure and ground state.", "In its magnetic order, a distortion shifts atoms by up to 0.01 Å, which is averaged out in the structure that is given.", "The ground state leaves out spin–orbit coupling, which is strong on Ru, and can change or remove the moments, and with them the order and any gap."]}, "run_times": {"this_property": ["HSE06 single point with band energies (20 atoms, 16 k-points, bands at 6 k-points, spin-polarised): 79 s on 16 vCPUs (Intel Xeon).", "r²SCAN+rVV10 single point with independent-particle optics (20 atoms, 96 k-points, 48-point k-mesh for the optics, 203 bands, k·p interpolation between the k-points, spin-polarised): 60 s on 16 vCPUs (AMD EPYC).", "r²SCAN+rVV10 single point with independent-particle optics (20 atoms, 96 k-points, 1 k-point for the optics, 51 empty bands, spin-polarised): 88 s on 16 vCPUs (Intel Xeon).", "Together these used 61 vCPU-minutes."]}}